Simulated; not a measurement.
{"material": "Pnma Co₂Si(001) on Fd-3m ZrW₂(111)", "family": "joints between two conductors", "design": {"substrate": "ZrW2", "film": "Co2Si", "fit": 1}, "method": "One abrupt interface between two stoichiometric slabs in vacuum, at 0 K, with the film strained to the substrate. Indices are on the axes of each space group's standard setting. Each crystal was relaxed beforehand in r²SCAN+rVV10 in VASP. The learned potential PET-MAD ranked its faces and endings, and with D3 chose the arrangement, and but for magnetic metals and some other magnets set the film's thinning and inner displacements and each slab's far face, which DFT holds as they are. r²SCAN+rVV10 in our DFT code (PAW, 480 eV, dipole correction) relaxed up to 6 Å on each side of the interface, and the same atoms of each slab alone, for up to three pairs of endings. The values are those of the pair with the highest work of separation less the cost of its two cuts, which is the potential's less what the bare slabs gain in DFT.", "check_against_measurements": {"summary": "The works were compared with published values for 30 pairs. The 6 pairs of solid elements, whose values rest on estimated surface energies, were 0.27 J/m² off (root mean square), but the 24 of a metal on a carbide, nitride or boride, mostly measured as liquid drops and then raised by 28% (the median by which the solid metals' calculated surface energies exceed their liquids' measured surface tensions), were 1.3 J/m² too high on average, and their differences hardly beat predicting none (1.15 against 1.26 J/m²). The work functions of 41 faces, nearly all of elements, were 0.31 eV off, and 0.11 eV too low on average. Works between other compounds, and the distance, are unchecked. About a fifth of the library was added after this comparison: most of its magnets, ordered alloys and semimetals, every crystal of over 24 atoms, and those with Pr, Nd or a noble gas.", "properties": {"work of separation": {"bar": "missed, with an error in a change of 1.18 J/m², against a bar of 0.45 and 1.44 for predicting no change", "least_change_taken_as_resolved": "1.45 J/m²"}, "contact potential": {"bar": "missed, with an error in a change of 0.41 eV, against a bar of 0.30 and 0.82 for predicting no change", "least_change_taken_as_resolved": "0.45 eV"}}}, "warnings": ["Co₂Si is taken to have no magnetic order, and so has no spin here, whether or not r²SCAN would give it a moment.", "Nothing tests how far the two crystals would react in time, or whether this interface could be grown. Other faces, endings or oxygen contents can give very different values."], "caution": "Some of these results are doubtful; see the notes after them.", "substrate": {"formula": "ZrW2", "space_group": "Fd-3m", "lattice_lengths_A": [7.607, 7.607, 7.607], "face": "(111)", "cells_in_the_ending": 1, "outer_planes_before_relaxing": "W₃, Zr at 1.6 Å, W at 2.2 Å, Zr at 2.7 Å", "on_the_relaxed_bare_face": "each element's outermost atom lies at a depth of 0.0 Å for W and 1.5 Å for Zr", "bare_work_function_eV": 5.09}, "film": {"formula": "Co2Si", "space_group": "Pnma", "lattice_lengths_A": [4.798, 3.659, 6.982], "face": "(001)", "cells_in_the_ending": 1, "outer_planes_before_relaxing": "CoSi, Co at 1.1 Å, Co at 1.5 Å, CoSi at 2.4 Å", "on_the_relaxed_bare_face": "each element's outermost atom lies at a depth of 0.0 Å for Co and 0.2 Å for Si", "note": "The lattice lengths are the unstrained crystal's, and the bare levels the strained film's.", "bare_work_function_eV": 4.73}, "fit": "6 cells of Co₂Si(001) on 4 of ZrW₂(111), with [100] along [1-21], in 100.2 Å² and 216 atoms; the film is strained by −2.0% and −2.9% in the plane and +2.1% along its normal", "values": {"work_of_separation_J_per_m2": 5.74, "shortest_distance_across_A": 2.39, "contact_potential_eV": -0.36}, "standard_errors": {}, "definitions": {"work_of_separation_J_per_m2": "The energy to part the interface into two relaxed slabs, with the film still strained.", "shortest_distance_across_A": "The shortest distance between an atom of the substrate and one of the film.", "contact_potential_eV": "The film's work function less the substrate's, on the bare faces that join."}, "search": ["the learned potential PET-MAD, with D3's dispersion, relaxed 48 placings of 3 pairs of endings, and has a work of separation of 5.84 J/m² for this one", "ZrW₂ ends, before relaxing and in one cell of its face, in W₃, Zr at 1.6 Å, W at 2.2 Å, Zr at 2.7 Å", "Co₂Si ends, before relaxing and in one cell of its face, in CoSi, Co at 1.1 Å, Co at 1.5 Å, CoSi at 2.4 Å"], "other_endings": ["in the same DFT with ZrW₂ ending in Zr, W at 0.5 Å, Zr at 1.1 Å, W₃ at 2.7 Å, which ranks 1.23 J/m² behind: contact potential +1.20 eV and work of separation 4.48 J/m², with a bare work function of 3.54 eV for ZrW₂ and Co–Zr nearest across (its joined cell's furthest atom, of Co, moved 0.78 Å)", "in the same DFT with ZrW₂ ending in Zr, W₃ at 1.6 Å, which ranks 1.30 J/m² behind: contact potential +1.85 eV and work of separation 4.68 J/m², with a bare work function of 2.89 eV for ZrW₂ and Co–W nearest across (its joined cell's furthest atom, of Co, moved 2.91 Å; less sure, for a rearranged joined cell and the start of a reaction or of mixing)"], "bonding": "shortest distance across 2.39 Å (Co–W, the film's atom first); contacts within 1.17 times their covalent radii and 0.7 Å of both atoms' shortest: Co–W 39.9 per nm² at 2.39–3.17 Å, Si–W 16.0 per nm² at 2.50–2.97 Å, Co–Zr 2.0 per nm² at 2.56 Å", "structure": {"cell_A": [[0.0, 9.316, 0.0], [-10.758, 0.0, 0.0], [0.0, 0.0, 40.32]], "symbols": "Zr W Zr W W W Zr W Zr W W W Zr W Zr W W W Zr W Zr W W W Zr W Zr W W W Zr W Zr W W W Zr W Zr W W W Zr W Zr W W W Zr W Zr W W W Zr W Zr W W W Zr W Zr W W W Zr W Zr W W W Co Si Co Co Si Co Co Si Co Co Si Co Co Si Co Co Si Co Co Si Co Co Si Co Co Si Co Co Si Co Co Si Co Co Si Co Co Si Co Co Si Co Co Si Co Co Si Co Co Si Co Co Si Co Co Si Co Co Si Co Co Si Co Co Si Co Co Si Co Co Si Co Co Si Co Co Si Co Co Si Co Co Si Co Co Si Co Co Si Co Co Si Co Co Si Co Co Si Co Co Si Co Co Si Co Co Si Co Co Si Co Co Si Co Co Si Co Co Si Co Co Si Co Co Si Co Co Si Co Co Si Co Co Si Co Co Si Co Co Si Co Co Si Co", "substrate_atoms": 72, "positions_from_the_learned_potential_A": [[-2.68, 1.56, 7.13], [-10.75, 0.0, 7.62], [-5.37, 3.11, 8.11], [-1.34, 0.78, 9.7], [-4.02, 0.78, 9.7], [-2.68, 3.1, 9.7], [-5.38, 3.1, 11.36], [-2.69, 1.55, 11.9], [-0.0, -0.0, 12.46], [-4.04, 2.33, 14.11], [-1.34, 2.33, 14.08], [-5.38, 4.66, 14.08], [-10.74, 0.01, 15.75], [-5.36, 3.08, 16.31], [-2.72, 1.54, 16.76], [-6.71, 3.99, 18.35], [-4.06, 3.85, 18.55], [-5.5, 1.53, 18.77], [-5.37, 6.22, 7.13], [-2.68, 4.66, 7.62], [-8.05, 7.76, 8.11], [-4.03, 5.44, 9.7], [-6.71, 5.44, 9.7], [-5.37, 7.76, 9.7], [-8.07, 7.76, 11.36], [-5.38, 6.21, 11.9], [-2.69, 4.66, 12.46], [-6.73, 6.99, 14.08], [-4.03, 6.99, 14.11], [-8.06, 0.01, 14.12], [-2.7, 4.66, 15.78], [-8.09, 7.79, 16.28], [-5.35, 6.2, 16.76], [-9.39, 8.59, 18.66], [-6.62, 8.46, 18.38], [-8.19, 6.2, 18.37], [-8.06, 1.56, 7.13], [-5.37, 0.0, 7.62], [-10.74, 3.11, 8.11], [-6.72, 0.78, 9.7], [-9.4, 0.78, 9.7], [-8.06, 3.1, 9.7], [-10.75, 3.1, 11.36], [-8.07, 1.55, 11.9], [-5.38, -0.0, 12.46], [-9.4, 2.34, 14.12], [-6.72, 2.33, 14.12], [-0.01, 4.67, 14.12], [-5.37, 0.0, 15.78], [-10.74, 3.13, 16.28], [-8.02, 1.57, 16.96], [-1.45, 3.81, 18.38], [-9.44, 3.93, 18.67], [-10.64, 1.54, 18.36], [-10.75, 6.22, 7.13], [-8.06, 4.66, 7.62], [-2.68, 7.76, 8.11], [-9.41, 5.44, 9.7], [-1.34, 5.44, 9.7], [-10.75, 7.76, 9.7], [-2.69, 7.76, 11.36], [-10.76, 6.21, 11.9], [-8.07, 4.66, 12.46], [-1.34, 6.99, 14.12], [-9.42, 6.99, 14.12], [-2.69, 9.32, 14.08], [-8.09, 4.66, 15.75], [-2.71, 7.74, 16.31], [-0.06, 6.23, 16.95], [-4.01, 8.51, 18.55], [-1.37, 8.65, 18.35], [-2.57, 6.19, 18.77], [-2.24, 0.75, 33.19], [-2.24, 3.02, 33.03], [-4.04, 8.88, 32.22], [-4.04, 1.91, 31.88], [-2.24, 0.83, 30.97], [-2.24, 3.21, 30.68], [-4.03, 0.15, 29.83], [-4.03, 2.57, 29.52], [-2.24, 1.49, 28.69], [-2.24, 3.82, 28.29], [-4.03, 0.25, 27.5], [-4.03, 2.49, 27.19], [-2.24, 0.88, 26.28], [-2.24, 3.12, 25.97], [-4.03, 8.87, 25.17], [-4.05, 1.88, 24.76], [-2.24, 0.78, 23.98], [-2.26, 3.23, 23.65], [-4.04, 0.17, 22.76], [-4.05, 2.6, 22.45], [-2.17, 1.54, 21.75], [-2.67, 3.75, 20.74], [-3.98, 0.87, 20.64], [-2.42, 1.57, 19.3], [-2.24, 5.41, 33.19], [-2.24, 7.68, 33.03], [-4.04, 4.22, 32.22], [-4.04, 6.57, 31.88], [-2.24, 5.49, 30.97], [-2.24, 7.87, 30.68], [-4.03, 4.81, 29.83], [-4.03, 7.22, 29.52], [-2.24, 6.15, 28.69], [-2.24, 8.48, 28.29], [-4.03, 4.91, 27.5], [-4.03, 7.15, 27.19], [-2.24, 5.54, 26.28], [-2.24, 7.77, 25.97], [-4.04, 4.21, 25.17], [-4.02, 6.54, 24.76], [-2.24, 5.46, 23.92], [-2.22, 7.87, 23.59], [-4.03, 4.83, 22.75], [-4.02, 7.26, 22.45], [-2.2, 6.15, 21.58], [-2.51, 8.43, 20.73], [-4.08, 5.54, 20.63], [-5.65, 6.22, 19.3], [-5.83, 0.75, 33.19], [-5.83, 3.02, 33.03], [-7.62, 8.88, 32.22], [-7.62, 1.91, 31.88], [-5.83, 0.83, 30.97], [-5.83, 3.21, 30.68], [-7.62, 0.15, 29.83], [-7.62, 2.57, 29.52], [-5.83, 1.49, 28.69], [-5.83, 3.82, 28.29], [-7.62, 0.25, 27.5], [-7.62, 2.49, 27.19], [-5.83, 0.88, 26.28], [-5.83, 3.12, 25.97], [-7.62, 8.88, 25.16], [-7.6, 1.88, 24.76], [-5.83, 0.8, 23.93], [-5.85, 3.21, 23.59], [-7.64, 0.15, 22.72], [-7.63, 2.61, 22.38], [-5.87, 1.5, 21.58], [-5.54, 3.77, 20.73], [-7.56, 0.37, 20.43], [-7.69, 2.53, 20.04], [-5.83, 5.41, 33.19], [-5.83, 7.68, 33.03], [-7.62, 4.22, 32.22], [-7.62, 6.57, 31.88], [-5.83, 5.49, 30.97], [-5.83, 7.87, 30.68], [-7.62, 4.81, 29.83], [-7.62, 7.22, 29.52], [-5.83, 6.15, 28.69], [-5.83, 8.48, 28.29], [-7.62, 4.91, 27.5], [-7.62, 7.15, 27.19], [-5.83, 5.54, 26.28], [-5.83, 7.77, 25.97], [-7.61, 4.21, 25.19], [-7.63, 6.53, 24.82], [-5.82, 5.44, 23.98], [-5.81, 7.89, 23.65], [-7.65, 4.82, 22.82], [-7.67, 7.21, 22.65], [-5.89, 6.2, 21.75], [-5.4, 8.41, 20.74], [-7.55, 4.98, 20.57], [-7.55, 7.36, 20.41], [-9.41, 0.75, 33.19], [-9.41, 3.02, 33.03], [-0.45, 8.88, 32.22], [-0.45, 1.91, 31.88], [-9.41, 0.83, 30.97], [-9.41, 3.21, 30.68], [-0.45, 0.15, 29.83], [-0.45, 2.57, 29.52], [-9.41, 1.49, 28.69], [-9.41, 3.82, 28.29], [-0.45, 0.25, 27.5], [-0.45, 2.49, 27.19], [-9.41, 0.88, 26.28], [-9.41, 3.12, 25.97], [-0.46, 8.87, 25.19], [-0.44, 1.87, 24.82], [-9.39, 0.82, 23.94], [-9.36, 3.23, 23.69], [-0.41, 0.16, 22.81], [-0.4, 2.55, 22.65], [-9.43, 1.5, 21.58], [-9.39, 3.84, 21.27], [-0.52, 0.32, 20.56], [-0.52, 2.7, 20.41], [-9.41, 5.41, 33.19], [-9.41, 7.68, 33.03], [-0.45, 4.22, 32.22], [-0.45, 6.57, 31.88], [-9.41, 5.49, 30.97], [-9.41, 7.87, 30.68], [-0.45, 4.81, 29.83], [-0.45, 7.22, 29.52], [-9.41, 6.15, 28.69], [-9.41, 8.48, 28.29], [-0.45, 4.91, 27.5], [-0.45, 7.15, 27.19], [-9.41, 5.54, 26.28], [-9.41, 7.77, 25.97], [-0.45, 4.22, 25.16], [-0.47, 6.54, 24.76], [-9.43, 5.48, 23.94], [-9.46, 7.89, 23.69], [-0.43, 4.81, 22.73], [-0.44, 7.27, 22.37], [-9.4, 6.15, 21.59], [-9.43, 8.5, 21.27], [-0.51, 5.02, 20.44], [-0.36, 7.18, 20.02]], "relaxed_positions_A": [[-2.68, 1.56, 7.13], [-10.75, 0.0, 7.62], [-5.37, 3.11, 8.11], [-1.34, 0.78, 9.7], [-4.02, 0.78, 9.7], [-2.68, 3.1, 9.7], [-5.38, 3.1, 11.36], [-2.69, 1.55, 11.9], [0.0, 0.0, 12.46], [-4.03, 2.32, 14.1], [-1.34, 2.33, 14.09], [-5.38, 4.66, 14.09], [-10.74, 0.01, 15.75], [-5.36, 3.08, 16.3], [-2.71, 1.54, 16.76], [-6.71, 3.98, 18.36], [-4.07, 3.84, 18.57], [-5.47, 1.53, 18.73], [-5.37, 6.22, 7.13], [-2.68, 4.66, 7.62], [-8.05, 7.76, 8.11], [-4.03, 5.44, 9.7], [-6.71, 5.44, 9.7], [-5.37, 7.76, 9.7], [-8.07, 7.76, 11.36], [-5.38, 6.21, 11.9], [-2.69, 4.66, 12.46], [-6.73, 6.99, 14.09], [-4.03, 6.98, 14.1], [-8.06, 0.01, 14.11], [-2.7, 4.66, 15.76], [-8.09, 7.79, 16.29], [-5.35, 6.19, 16.76], [-9.39, 8.57, 18.69], [-6.62, 8.47, 18.38], [-8.17, 6.21, 18.4], [-8.06, 1.56, 7.13], [-5.37, 0.0, 7.62], [-10.74, 3.11, 8.11], [-6.72, 0.78, 9.7], [-9.4, 0.78, 9.7], [-8.06, 3.1, 9.7], [-10.75, 3.1, 11.36], [-8.07, 1.55, 11.9], [-5.38, 0.0, 12.46], [-9.4, 2.34, 14.11], [-6.73, 2.33, 14.11], [-0.0, 4.67, 14.11], [-5.36, 0.0, 15.76], [-10.73, 3.13, 16.29], [-8.01, 1.58, 16.93], [-1.45, 3.81, 18.38], [-9.44, 3.91, 18.69], [-10.65, 1.55, 18.4], [-10.75, 6.22, 7.13], [-8.06, 4.66, 7.62], [-2.68, 7.76, 8.11], [-9.41, 5.44, 9.7], [-1.34, 5.44, 9.7], [-10.75, 7.76, 9.7], [-2.69, 7.76, 11.36], [-10.76, 6.21, 11.9], [-8.07, 4.66, 12.46], [-1.34, 6.99, 14.11], [-9.42, 7.0, 14.11], [-2.69, 9.31, 14.09], [-8.08, 4.67, 15.75], [-2.71, 7.74, 16.3], [-0.06, 6.24, 16.93], [-4.0, 8.49, 18.57], [-1.36, 8.64, 18.36], [-2.6, 6.19, 18.74], [-2.24, 0.75, 33.26], [-2.24, 3.03, 33.1], [-4.04, 8.88, 32.29], [-4.04, 1.92, 31.95], [-2.24, 0.84, 31.04], [-2.24, 3.22, 30.75], [-4.03, 0.16, 29.89], [-4.03, 2.57, 29.58], [-2.24, 1.49, 28.76], [-2.24, 3.82, 28.35], [-4.03, 0.26, 27.57], [-4.03, 2.5, 27.25], [-2.24, 0.88, 26.35], [-2.24, 3.12, 26.03], [-4.03, 8.88, 25.22], [-4.05, 1.89, 24.79], [-2.25, 0.77, 24.02], [-2.26, 3.22, 23.7], [-4.04, 0.17, 22.77], [-4.05, 2.6, 22.46], [-2.16, 1.53, 21.78], [-2.66, 3.76, 20.77], [-3.98, 0.88, 20.64], [-2.41, 1.56, 19.31], [-2.24, 5.41, 33.26], [-2.24, 7.69, 33.1], [-4.04, 4.23, 32.29], [-4.04, 6.58, 31.95], [-2.24, 5.5, 31.04], [-2.24, 7.87, 30.75], [-4.03, 4.81, 29.89], [-4.03, 7.23, 29.58], [-2.24, 6.15, 28.76], [-2.24, 8.48, 28.35], [-4.03, 4.92, 27.57], [-4.03, 7.15, 27.25], [-2.24, 5.54, 26.35], [-2.24, 7.78, 26.03], [-4.04, 4.22, 25.22], [-4.02, 6.54, 24.79], [-2.23, 5.45, 23.96], [-2.22, 7.85, 23.64], [-4.03, 4.83, 22.77], [-4.02, 7.26, 22.46], [-2.18, 6.14, 21.58], [-2.52, 8.41, 20.77], [-4.09, 5.54, 20.64], [-5.66, 6.22, 19.31], [-5.83, 0.75, 33.26], [-5.83, 3.03, 33.1], [-7.62, 8.88, 32.29], [-7.62, 1.92, 31.95], [-5.83, 0.84, 31.04], [-5.83, 3.22, 30.75], [-7.62, 0.16, 29.89], [-7.62, 2.57, 29.58], [-5.83, 1.49, 28.76], [-5.83, 3.82, 28.35], [-7.62, 0.26, 27.57], [-7.62, 2.5, 27.25], [-5.83, 0.88, 26.35], [-5.83, 3.12, 26.03], [-7.61, 8.89, 25.22], [-7.6, 1.9, 24.81], [-5.84, 0.79, 23.96], [-5.85, 3.19, 23.64], [-7.66, 0.16, 22.78], [-7.64, 2.61, 22.37], [-5.89, 1.48, 21.58], [-5.55, 3.75, 20.77], [-7.56, 0.32, 20.46], [-7.7, 2.49, 20.01], [-5.83, 5.41, 33.26], [-5.83, 7.69, 33.1], [-7.62, 4.23, 32.29], [-7.62, 6.58, 31.95], [-5.83, 5.5, 31.04], [-5.83, 7.87, 30.75], [-7.62, 4.81, 29.89], [-7.62, 7.23, 29.58], [-5.83, 6.15, 28.76], [-5.83, 8.48, 28.35], [-7.62, 4.92, 27.57], [-7.62, 7.15, 27.25], [-5.83, 5.54, 26.35], [-5.83, 7.78, 26.03], [-7.61, 4.23, 25.25], [-7.62, 6.55, 24.86], [-5.82, 5.42, 24.02], [-5.81, 7.87, 23.7], [-7.66, 4.82, 22.86], [-7.68, 7.22, 22.67], [-5.9, 6.18, 21.78], [-5.4, 8.42, 20.77], [-7.55, 4.93, 20.6], [-7.54, 7.32, 20.42], [-9.41, 0.75, 33.26], [-9.42, 3.03, 33.1], [-0.45, 8.88, 32.29], [-0.45, 1.92, 31.95], [-9.41, 0.84, 31.04], [-9.41, 3.22, 30.75], [-0.45, 0.16, 29.89], [-0.45, 2.57, 29.58], [-9.41, 1.49, 28.76], [-9.41, 3.82, 28.35], [-0.45, 0.26, 27.57], [-0.45, 2.5, 27.25], [-9.41, 0.88, 26.35], [-9.41, 3.12, 26.03], [-0.46, 8.89, 25.25], [-0.44, 1.89, 24.86], [-9.4, 0.83, 23.99], [-9.36, 3.23, 23.74], [-0.41, 0.16, 22.86], [-0.39, 2.56, 22.67], [-9.44, 1.45, 21.57], [-9.4, 3.79, 21.29], [-0.52, 0.27, 20.6], [-0.53, 2.66, 20.42], [-9.41, 5.41, 33.26], [-9.42, 7.69, 33.1], [-0.45, 4.23, 32.29], [-0.45, 6.58, 31.95], [-9.41, 5.5, 31.04], [-9.41, 7.87, 30.75], [-0.45, 4.81, 29.89], [-0.45, 7.23, 29.58], [-9.41, 6.15, 28.76], [-9.41, 8.48, 28.35], [-0.45, 4.92, 27.57], [-0.45, 7.15, 27.25], [-9.41, 5.54, 26.35], [-9.41, 7.78, 26.03], [-0.45, 4.24, 25.22], [-0.47, 6.56, 24.81], [-9.43, 5.49, 23.99], [-9.47, 7.89, 23.74], [-0.41, 4.82, 22.78], [-0.43, 7.27, 22.37], [-9.39, 6.11, 21.57], [-9.42, 8.45, 21.29], [-0.51, 4.98, 20.46], [-0.37, 7.14, 20.01]], "largest_force_eV_per_A": 0.058}, "notes_on_the_results": {"warnings": ["The joined cell has rearranged, moving an atom of Co in Co₂Si by 2.0 Å, and another search could end elsewhere.", "Co₂Si relaxed to a volume 6% under that of the measured structure from which it started."]}, "run_times": ["structure search with the learned potential PET-MAD and D3 (216 atoms): 500 s on 16 vCPUs (Intel Xeon).", "r²SCAN+rVV10 relaxation of a slab in our DFT code, 7 runs (72 to 216 atoms): 38 to 2,340 s each on 16 vCPUs (AMD EPYC, Intel Xeon).", "r²SCAN+rVV10 single point of a slab in our DFT code, 3 runs (216 atoms): 419 to 660 s each on 60 vCPUs (Intel Xeon).", "r²SCAN+rVV10 single point of a slab in our DFT code, 4 runs (72 to 144 atoms): 42 to 235 s each on 16 vCPUs (AMD EPYC, Intel Xeon)."]}